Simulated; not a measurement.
{"material": "Ag(001) on V₂C(110) (ζ-Fe₂N structure)", "family": "metal films on conducting carbides and nitrides", "design": {"metal": "Ag(001)", "substrate": "V2C(110)"}, "interface": "Ag(001) on V₂C(110) (ζ-Fe₂N structure)", "metal_structure": "fcc", "model": "A clean film on a clean face, at 0 K. It is strained to a common cell with at least six of its atoms to a layer, and never to a smaller one or a multiple of that, even where the two lattices match, so it usually meets the face at many different sites. The work of adhesion is the work to part them, or twice the metal's surface energy if that is less. The contact angle follows from it by the Young–Dupré equation.", "method": "r²SCAN+rVV10 with PAW at 450 eV, in the DFT code. The learned potential PET-MAD searched for the face's reconstruction and the film's placing, and DFT relaxed the lowest that it found, with the ceramic's lower half held and the film's outer layers rigid. There is no dipole correction. Each material's crystal and surface energy, and an insulator's band edges, were calculated once beforehand, and aren't among this design's timed runs.", "check_against_measurements": {"summary": "The work of adhesion was compared with published wetting, mostly read at second hand (Samsonov 1980, Xiao 1996, Nicholas 1998, Frage 2002, and others). Nearly all is of liquid drops, whose works were divided by 0.78, the median ratio of the liquids' measured tensions to the calculated surface energies. Only six pairs on these crystals were scored, too few for a verdict. Changes between Ag, Cu, Co and Ni on TiN were 0.89 J/m² off, against 1.68 for predicting none. The one change of substrate was 2.7 J/m² off, against a single doubtful angle for Co on ZrN, so the least change is supported only for a change of metal. On TiN and TiC, Ag, Cu, Co and Sn came out 0.5 to 1.2 J/m² too high. Pairs that reacted in the laboratory or were disputed were left out, though some are allowed here, such as Co on TiC. The angle was not scored, and the height is unchecked. Those six are all on the rock salt structure. Two that were found later, Cu on Mo₂C and Ag on Ti₂SnC, were missed by 0.1 and 0.2 J/m². The second was calculated to wet fully, so its value is just twice silver's surface energy. The other structures are unchecked, as are films of Sb, Bi and compounds.", "properties": {"work of adhesion": {"bar": "missed, with an error in a change of 1.30 J/m² where at most 0.45 was allowed, on 4 independent changes where 8 were needed", "least_change_taken_as_resolved": "1.5 J/m²"}}}, "caution": "Some of these results are doubtful; see the notes after them.", "work_of_adhesion_J_per_m2": 2.59, "work_to_part_J_per_m2": 2.6, "work_to_part_before_sides_relax_J_per_m2": 3.08, "work_to_part_by_PET_MAD_J_per_m2": 2.08, "given_back_as_sides_relax_J_per_m2": {"film": 0.36, "ceramic": 0.13}, "contact_angle_degrees": 0, "metal_surface_energy_J_per_m2": 1.29, "ceramic_surface_energy_mean_of_both_faces_J_per_m2": 3.64, "first_layer_above_highest_ceramic_atom_angstrom": 1.8, "first_layer_to_nearest_ceramic_atom": {"Ag–V": {"least_angstrom": 2.57, "mean_angstrom": 2.73, "film_atoms": 9, "film_atoms_near_the_least": 9, "near_means_within_angstrom": 0.35}, "Ag–C": {"least_angstrom": 2.26, "mean_angstrom": 3.03, "film_atoms": 9, "film_atoms_near_the_least": 3, "near_means_within_angstrom": 0.35}}, "in_the_top_angstrom_of_a_cell_of_the_bare_face": "4 V and 2 C", "area_angstrom2": 72.8, "film_principal_strains": [0.0245, -0.0497], "angle_as_laid_between_film_shortest_in_plane_bond_and_face_shortest_repeat_degrees": 36.1, "k_mesh": [3, 3, 1], "crystals": ["V₂C is indexed in Pbcn, with a = 4.503 Å, b = 5.727 Å, c = 4.994 Å, as DFT relaxed it. It started from the Crystallography Open Database's entry 1533881, which PET-MAD relaxed first."], "structure_relaxed_by_PET_MAD": {"cell_angstrom": [[-7.286, 4.994, 0.0], [-7.286, -4.994, 0.0], [0.0, 0.0, 28.891]], "elements": ["V", "V", "V", "V", "V", "V", "V", "V", "C", "C", "C", "C", "C", "C", "C", "C", "V", "V", "V", "V", "V", "V", "V", "V", "V", "V", "V", "V", "V", "V", "V", "V", "C", "C", "C", "C", "C", "C", "C", "C", "V", "V", "V", "V", "V", "V", "V", "V", "V", "V", "V", "V", "V", "V", "V", "V", "C", "C", "C", "C", "C", "C", "C", "C", "V", "V", "V", "V", "V", "V", "V", "V", "Ag", "Ag", "Ag", "Ag", "Ag", "Ag", "Ag", "Ag", "Ag", "Ag", "Ag", "Ag", "Ag", "Ag", "Ag", "Ag", "Ag", "Ag", "Ag", "Ag", "Ag", "Ag", "Ag", "Ag", "Ag", "Ag", "Ag", "Ag", "Ag", "Ag", "Ag", "Ag", "Ag", "Ag", "Ag", "Ag"], "positions_angstrom": [[-3.346, 2.138, 5.5], [-10.632, 2.138, 5.5], [-6.988, 0.359, 5.5], [-6.988, -4.635, 5.5], [-11.749, -0.462, 6.363], [-4.463, -0.462, 6.363], [-8.106, -2.035, 6.362], [-8.106, 2.958, 6.362], [-6.268, 3.677, 5.989], [-6.268, -1.317, 5.989], [-9.911, -1.181, 5.989], [-2.626, -1.181, 5.989], [-7.427, -3.745, 7.144], [-7.427, 1.249, 7.144], [-3.784, 1.248, 7.144], [-11.07, 1.248, 7.144], [-1.968, 0.386, 7.074], [-9.254, 0.386, 7.074], [-5.611, 2.11, 7.074], [-5.611, -2.884, 7.074], [-10.301, -2.076, 7.968], [-10.301, 2.918, 7.968], [-13.944, -0.422, 7.967], [-6.658, -0.422, 7.967], [-7.798, -2.879, 8.883], [-7.798, 2.115, 8.883], [-4.155, 0.382, 8.883], [-11.441, 0.382, 8.883], [-8.856, -0.379, 9.702], [-1.57, -0.379, 9.702], [-5.213, 2.876, 9.702], [-5.213, -2.118, 9.702], [-7.048, 3.746, 9.756], [-7.048, -1.248, 9.756], [-10.691, -1.248, 9.756], [-3.406, -1.248, 9.756], [-8.197, -3.755, 10.652], [-8.198, 1.249, 10.655], [-4.552, 1.245, 10.656], [-11.837, 1.255, 10.659], [-6.383, 0.379, 10.682], [-13.665, 0.373, 10.696], [-10.026, -2.877, 10.681], [-10.026, 2.128, 10.691], [-11.076, -0.375, 11.536], [-3.802, -0.387, 11.562], [-7.446, -2.121, 11.524], [-7.451, 2.879, 11.548], [-4.987, 2.131, 12.408], [-4.968, -2.886, 12.434], [-1.376, 0.375, 12.422], [-8.652, 0.402, 12.419], [-13.335, -0.392, 13.32], [-6.064, -0.37, 13.35], [-9.709, -2.123, 13.325], [-9.709, 2.892, 13.442], [-11.513, -1.226, 13.301], [-4.249, -1.244, 13.347], [-7.901, -1.252, 13.259], [-7.886, 3.741, 13.317], [-5.391, 1.267, 14.249], [-12.728, 1.21, 14.295], [-9.069, -3.732, 14.282], [-9.043, 1.247, 14.303], [-3.581, 0.409, 14.286], [-10.876, 0.434, 14.23], [-7.198, 2.093, 14.217], [-7.246, -2.933, 14.123], [-8.266, -0.386, 14.948], [-0.997, -0.329, 14.987], [-4.645, 2.866, 14.975], [-4.966, -2.057, 14.985], [-12.668, 0.736, 16.656], [-14.756, 2.787, 16.815], [-15.538, 0.164, 17.57], [-17.898, -1.1, 16.764], [-17.495, 4.32, 16.785], [-18.068, 1.662, 17.246], [-20.53, 0.326, 16.491], [-13.57, -1.85, 17.117], [-23.316, 1.885, 16.636], [-10.685, 1.587, 18.724], [-12.884, 3.377, 18.75], [-13.493, 0.531, 19.298], [-15.421, -2.041, 19.257], [-15.421, 4.987, 18.693], [-16.057, 2.252, 19.285], [-17.737, -0.208, 19.368], [-18.572, 3.733, 19.246], [-20.212, 1.348, 19.213], [-11.648, 0.681, 21.353], [-14.077, 2.345, 21.353], [-15.696, 0.126, 21.353], [-17.315, -2.094, 21.353], [-16.505, 4.01, 21.353], [-18.124, 1.79, 21.353], [-19.743, -0.429, 21.353], [-13.267, -1.539, 21.353], [-22.172, 1.236, 21.353], [-9.624, 0.958, 23.391], [-12.053, 2.623, 23.391], [-13.672, 0.403, 23.391], [-15.291, -1.816, 23.391], [-14.481, 4.287, 23.391], [-16.1, 2.068, 23.391], [-17.719, -0.152, 23.391], [-18.529, 3.732, 23.391], [-20.148, 1.513, 23.391]]}, "structure_relaxed_by_DFT": {"cell_angstrom": [[-7.286, 4.994, 0.0], [-7.286, -4.994, 0.0], [0.0, 0.0, 28.891]], "elements": ["V", "V", "V", "V", "V", "V", "V", "V", "C", "C", "C", "C", "C", "C", "C", "C", "V", "V", "V", "V", "V", "V", "V", "V", "V", "V", "V", "V", "V", "V", "V", "V", "C", "C", "C", "C", "C", "C", "C", "C", "V", "V", "V", "V", "V", "V", "V", "V", "V", "V", "V", "V", "V", "V", "V", "V", "C", "C", "C", "C", "C", "C", "C", "C", "V", "V", "V", "V", "V", "V", "V", "V", "Ag", "Ag", "Ag", "Ag", "Ag", "Ag", "Ag", "Ag", "Ag", "Ag", "Ag", "Ag", "Ag", "Ag", "Ag", "Ag", "Ag", "Ag", "Ag", "Ag", "Ag", "Ag", "Ag", "Ag", "Ag", "Ag", "Ag", "Ag", "Ag", "Ag", "Ag", "Ag", "Ag", "Ag", "Ag", "Ag"], "positions_angstrom": [[-3.346, 2.138, 5.5], [-10.632, 2.138, 5.5], [-6.988, 0.359, 5.5], [-6.988, -4.635, 5.5], [-11.749, -0.462, 6.363], [-4.463, -0.462, 6.363], [-8.106, -2.035, 6.362], [-8.106, 2.958, 6.362], [-6.268, 3.677, 5.989], [-6.268, -1.317, 5.989], [-9.911, -1.181, 5.989], [-2.626, -1.181, 5.989], [-7.427, -3.745, 7.144], [-7.427, 1.249, 7.144], [-3.784, 1.248, 7.144], [-11.07, 1.248, 7.144], [-1.968, 0.386, 7.074], [-9.254, 0.386, 7.074], [-5.611, 2.11, 7.074], [-5.611, -2.884, 7.074], [-10.301, -2.076, 7.968], [-10.301, 2.918, 7.968], [-13.944, -0.422, 7.967], [-6.658, -0.422, 7.967], [-7.798, -2.879, 8.883], [-7.798, 2.115, 8.883], [-4.155, 0.382, 8.883], [-11.441, 0.382, 8.883], [-8.856, -0.379, 9.702], [-1.57, -0.379, 9.702], [-5.213, 2.876, 9.702], [-5.213, -2.118, 9.702], [-7.048, 3.746, 9.756], [-7.048, -1.248, 9.756], [-10.691, -1.248, 9.756], [-3.406, -1.248, 9.756], [-8.19, -3.765, 10.648], [-8.188, 1.241, 10.65], [-4.544, 1.25, 10.648], [-11.827, 1.261, 10.649], [-6.373, 0.379, 10.698], [-13.654, 0.369, 10.711], [-10.013, -2.88, 10.687], [-10.011, 2.132, 10.706], [-11.064, -0.364, 11.518], [-3.792, -0.378, 11.553], [-7.439, -2.133, 11.506], [-7.432, 2.868, 11.54], [-4.987, 2.133, 12.394], [-4.975, -2.866, 12.404], [-1.375, 0.337, 12.398], [-8.642, 0.392, 12.408], [-13.318, -0.388, 13.277], [-6.042, -0.347, 13.317], [-9.685, -2.175, 13.268], [-9.684, 2.85, 13.384], [-11.494, -1.236, 13.256], [-4.236, -1.253, 13.324], [-7.888, -1.262, 13.239], [-7.875, 3.723, 13.305], [-5.356, 1.27, 14.263], [-12.672, 1.21, 14.247], [-9.033, -3.749, 14.276], [-9.004, 1.218, 14.304], [-3.564, 0.389, 14.241], [-10.848, 0.393, 14.174], [-7.191, 2.089, 14.187], [-7.216, -2.951, 14.046], [-8.272, -0.444, 14.94], [-1.0, -0.356, 14.98], [-4.618, 2.895, 14.949], [-4.904, -2.084, 14.963], [-12.884, 0.501, 16.384], [-14.719, 2.698, 16.732], [-15.537, 0.129, 17.542], [-17.888, -1.033, 16.696], [-17.558, 4.343, 16.718], [-18.036, 1.68, 17.153], [-20.494, 0.238, 16.351], [-13.68, -2.008, 16.973], [-23.468, 1.891, 16.477], [-10.764, 1.562, 18.565], [-12.888, 3.414, 18.644], [-13.448, 0.576, 19.131], [-15.494, -2.12, 19.104], [-15.399, 4.984, 18.502], [-16.048, 2.268, 19.161], [-17.737, -0.197, 19.265], [-18.599, 3.706, 19.133], [-20.216, 1.345, 19.09], [-11.65, 0.674, 21.194], [-14.079, 2.338, 21.194], [-15.698, 0.119, 21.194], [-17.317, -2.101, 21.194], [-16.508, 4.003, 21.194], [-18.126, 1.784, 21.194], [-19.746, -0.436, 21.194], [-13.27, -1.546, 21.194], [-22.174, 1.229, 21.194], [-9.627, 0.951, 23.232], [-12.055, 2.616, 23.232], [-13.674, 0.396, 23.232], [-15.293, -1.823, 23.232], [-14.484, 4.28, 23.232], [-16.103, 2.061, 23.232], [-17.722, -0.159, 23.232], [-18.531, 3.726, 23.232], [-20.15, 1.506, 23.232]]}, "work_of_adhesion_is_capped": "The calculated work to part is larger than the metal's own work of cohesion, so the work of adhesion is the latter. The work to part is the interface's, and a margin of under about 0.1 J/m² doesn't settle which would break first.", "notes_on_the_results": {"warnings": ["The first layer's atoms have moved sideways against one another by 0.7 Å in rms, so that layer has turned or rearranged under the rest of the film, and the results are for that structure. In PET-MAD this placing takes 2.08 J/m² to part, against a median of 2.08 for all 16.", "Relaxed from where they part, the two sides would give 2.68 J/m². The work to part is less, since a side lies lower when it's relaxed as it was first made."]}, "run_times": ["search of a film's placings with PET-MAD (108 atoms): 78 s on 16 vCPUs (Intel Xeon).", "r²SCAN+rVV10 relaxation of a slab, 5 runs (36 to 108 atoms): 36 to 395 s each on 16 vCPUs (AMD EPYC, Intel Xeon)."]}